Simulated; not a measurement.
{"formula": "LaTe", "space_group": "Fm-3m", "property": "the elastic constants, and the bulk, shear and Young's moduli", "method": {"name": "small strains, starting from the crystal as relaxed in revPBE+D3", "program": "our DFT code", "run_in": "revPBE+D3", "as_run": ["Our DFT code strained the relaxed crystal, in revPBE+D3."], "in_general": "The cell is strained slightly along each independent direction, its atoms are relaxed, and the elastic constants are read from the stresses, in the ground state's own method and magnetic order. The moduli are Hill's means for a dense polycrystal at 0 K. They say how a perfect crystal gives at first, and nothing of when it yields or breaks. Our DFT code, VASP or ABINIT gives the forces and stresses, and our own scripts fit the constants to them. Outside our DFT code they also relax the atoms, and they correct VASP's stress for its cutoff."}, "notes": ["Our DFT code strained the relaxed crystal, in revPBE+D3."], "caution": "Some of these results are doubtful; see the notes after them.", "values": {"bulk_modulus_in_GPa": 62, "shear_modulus_in_GPa": 23, "Young's_modulus_in_GPa": 63}, "structure": {"cell": {"a": 6.373}, "sites": [["La", "4a", 0, 0, 0], ["Te", "4b", 0.5, 0.5, 0.5]], "relaxed_in": "revPBE+D3", "starting_structure": "a measured one from the Crystallography Open Database"}, "notes_on_the_results": {"notes": ["Elastic constants in GPa (atoms relaxed under strains of about 2%): C₁₁ = 170, C₁₂ = 8.2, C₄₄ = 6.7.", "A polycrystal, by Hill's mean: bulk modulus 62.2 GPa, shear modulus 23.5 GPa, Young's modulus 62.6 GPa, Poisson's ratio 0.33. The crystal is so anisotropic that the mean is only a rough guide, since Reuss's and Voigt's bounds put the shear modulus between 10.6 and 36.4 GPa."]}, "run_times": {"this_calculation": ["Our DFT code, revPBE+D3 relaxation in a fixed cell for the elastic constants, 2 runs (2 atoms, 18×18×18 k-mesh, 1 step): 4 to 8 s each on 16 vCPUs (Intel Xeon)."]}}